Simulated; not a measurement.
{"material": "amorphous SiO₂/largely crystalline HfO₂ with an oxide layer of 50% Al and 50% Ta", "family": "dipole layers between amorphous silica and largely crystalline hafnia", "design": {"dopant": "Ta", "codopant": "Al", "share": 50}, "added_cations_1e14_per_cm2": {"Al": 3.63, "Ta": 3.63}, "method": "Learned potentials made this structure. NEP89 quenched the two films, and PET-MAD relaxed them, and then, with every mass set to 25 u, melted the middle of the stack at 5000 K, held it at 3200 K for 4.5 ps, cooled it to 1400 K in 9 ps and then to 100 K, and relaxed it. r²SCAN at 500 eV (PAW, Γ point, dipole correction) then relaxed it for up to 12 steps, towards 0.12 eV/Å. Atoms tagged 0 stayed where the potentials put them, and those tagged 2 moved as one body. The undoped stacks' and crystalline oxides' values were calculated beforehand in the DFT code, with the same PAW files. A threshold shift is the vacuum step of a blank, which is the same stack with a layer of HfO₂, less this stack's.", "check_against_measurements": "This method missed its check: for six elements, differences between mean shifts were 0.32 V off, where 0.25 was allowed and predicting no change gives 0.44. That supports a large change's direction, and not its size. The other quantities are unchecked. Measured with Al alone, in other stacks: +40 mV for each 10¹⁴/cm² (Suarez-Segovia et al., IEEE Electron Device Letters), and +0.12 V for 0.56 nm of its oxide (Zheng et al., IEEE Transactions on Electron Devices, 2022).", "limits": "There is no silicon channel, gate metal or fixed charge, and the layer was put at the interface by hand. The potentials have no explicit long-range electrostatics. PET-MAD's energies favour large dipoles more than r²SCAN's do, so it probably exaggerates differences between layers. The slab's free faces can set its gap. The melt's height is fixed by an assumed volume for each oxide, which the added thickness mostly repeats.", "note": "This is one small glass. Its step scatters from glass to glass by 0.6 to 1.2 V, depending on the layer, so only the mean of many is a prediction. A state's shares are as the DFT code divides it among the atoms, and another division would give other shares.", "zero_of_the_shifts": "The blank only adds HfO₂ to HfO₂, which should shift nothing, yet its vacuum step lies 0.26 ± 0.05 V from that of the stack with no layer, for an unknown cause. So the zero of these shifts is unsure by about that much, and those from the blank were mostly more negative than the measured ones.", "threshold_shift_of_all_cells_V": {"mean": 0.101, "standard_error": 0.066, "cells": 125, "mean_from_the_stack_with_no_layer": 0.368}, "r2SCAN": {"vacuum_step_hafnia_less_silica_eV": -0.695, "slab_gap_eV": 3.623, "highest_filled_state_shares": {"O": 0.95, "Si": 0.0, "Hf": 0.05, "Al": 0.0, "Ta": 0.0}, "lowest_empty_state_shares": {"O": 0.33, "Si": 0.01, "Hf": 0.01, "Al": 0.0, "Ta": 0.64}, "threshold_shift_V": -1.095, "largest_force_left_eV_per_angstrom": 0.115, "dopants": {"Al": {"effective_coordination_number": 4.41, "oxygen_bond_angstrom": 1.809, "share_of_its_oxygens_on_Si": 0.2, "share_of_its_oxygens_on_Hf": 0.6}, "Ta": {"effective_coordination_number": 4.56, "oxygen_bond_angstrom": 1.912, "share_of_its_oxygens_on_Si": 0.33, "share_of_its_oxygens_on_Hf": 0.33}}, "Si_O_Si_bridges": 43, "oxygens_on_one_Si": 10, "O_O_bonds": 0}, "structure_from_the_learned_potentials": {"cell_angstrom": [10.5, 10.5, 29.0], "elements": "O O Si O Si O Si O O O O Si O Si O O Si O O O O O O Si O O O O Si O O O Si Si Si O O Si O O Si O Si O O Si Si O O Si O Si Si O Si Si O O O O O O O O O O O Si O O Si Si Hf O O Hf O Hf Hf O O O O O O Hf O Hf O O O O O Hf Hf O Hf Hf O O Hf Hf O O Hf Hf Hf O O Hf O Hf O O O O O O Hf Hf O O O Hf O Hf O O O O O O O O O O O O Hf O O O Hf Hf O O Al Ta O Ta Al O Al O O Ta O O O O O O Al O O O Ta O", "tags": "111000110001001010101111110011110111101001001100010100001011100110110101222222112212222211212222122111211211212111222212121211211121111121121121111111111111111111111111", "positions_angstrom": [[6.569, 3.215, 10.47], [3.216, 5.525, 10.119], [9.811, 7.74, 10.355], [10.055, 2.446, 8.967], [4.059, 4.326, 6.017], [10.076, 6.903, 7.808], [3.536, 5.517, 11.725], [8.608, 9.848, 12.65], [9.13, 8.247, 5.93], [6.52, 6.773, 7.772], [8.006, 0.011, 5.862], [7.134, 9.201, 12.873], [5.602, 4.932, 5.951], [1.937, 6.441, 5.709], [0.823, 7.334, 9.747], [5.473, 0.71, 6.599], [6.002, 6.993, 11.242], [7.048, 4.171, 8.004], [7.995, 7.314, 16.18], [9.766, 10.467, 7.715], [8.781, 0.657, 10.256], [5.703, 8.007, 9.995], [4.419, 0.566, 10.094], [3.254, 1.522, 9.487], [4.54, 4.271, 12.107], [10.108, 5.453, 16.805], [3.003, 5.303, 5.171], [2.064, 6.485, 7.334], [9.55, 10.452, 11.494], [7.513, 2.438, 15.639], [1.2, 4.386, 8.937], [7.009, 7.641, 12.334], [3.913, 1.186, 6.443], [9.626, 6.948, 16.383], [7.328, 4.414, 9.655], [3.717, 9.953, 12.413], [2.127, 5.71, 12.607], [9.46, 9.825, 6.225], [6.664, 5.694, 10.474], [7.665, 1.368, 8.056], [1.809, 9.397, 5.966], [8.332, 7.79, 9.598], [6.841, 5.403, 6.948], [6.835, 9.361, 7.975], [10.261, 9.214, 10.78], [10.409, 3.779, 9.746], [6.793, 7.977, 8.83], [0.389, 10.054, 5.441], [3.007, 0.001, 5.734], [4.86, 0.329, 11.64], [3.948, 2.685, 5.724], [2.85, 4.416, 8.977], [1.074, 7.456, 8.169], [0.328, 6.162, 5.404], [9.141, 1.09, 8.731], [9.542, 6.713, 6.282], [1.93, 1.325, 10.407], [3.537, 4.511, 7.497], [6.214, 10.015, 11.815], [5.144, 1.795, 12.26], [8.966, 4.572, 9.831], [3.166, 1.264, 7.889], [1.465, 8.93, 7.529], [0.431, 3.398, 11.232], [4.556, 6.77, 11.964], [2.218, 7.992, 5.204], [0.133, 0.924, 12.177], [5.777, 3.228, 11.911], [8.254, 5.712, 6.168], [3.555, 3.104, 9.63], [6.946, 0.243, 7.105], [1.23, 2.044, 11.729], [9.834, 8.777, 23.392], [2.83, 2.28, 21.823], [8.079, 4.684, 23.819], [8.083, 0.87, 22.304], [9.828, 2.282, 21.82], [4.581, 0.87, 22.307], [5.675, 3.344, 15.943], [8.079, 3.5, 19.606], [2.83, 7.528, 21.807], [1.082, 9.922, 23.824], [4.923, 5.185, 16.254], [8.085, 9.926, 23.824], [9.832, 5.0, 22.004], [6.333, 8.779, 23.396], [6.331, 10.254, 22.014], [1.084, 6.115, 22.287], [2.197, 0.382, 14.579], [6.311, 6.231, 18.156], [4.579, 9.925, 23.829], [4.582, 8.856, 19.883], [9.837, 7.528, 21.804], [2.832, 3.533, 23.405], [6.331, 3.536, 23.4], [8.08, 2.24, 23.776], [2.77, 2.612, 19.696], [9.83, 3.534, 23.402], [9.833, 10.254, 22.008], [7.263, 4.915, 15.339], [4.6, 10.398, 18.621], [6.442, 7.557, 19.644], [4.583, 2.238, 23.78], [4.537, 3.689, 20.015], [4.534, 5.066, 18.418], [1.082, 0.869, 22.302], [9.68, 2.38, 19.681], [0.819, 3.5, 19.336], [1.082, 7.479, 23.762], [9.883, 7.455, 19.688], [1.082, 4.678, 23.82], [0.922, 4.022, 17.279], [1.122, 6.419, 20.115], [2.832, 4.008, 18.083], [6.332, 5.001, 21.999], [8.085, 7.486, 23.758], [6.327, 2.281, 21.82], [2.834, 4.998, 22.006], [2.833, 7.68, 19.641], [8.083, 6.119, 22.285], [1.151, 8.892, 19.533], [4.583, 4.682, 23.82], [8.184, 6.38, 20.155], [2.832, 8.776, 23.394], [6.263, 1.045, 18.305], [7.884, 10.331, 18.624], [1.078, 2.235, 23.777], [6.328, 9.064, 17.981], [8.198, 8.782, 19.78], [5.758, 3.445, 17.892], [6.334, 7.531, 21.806], [1.539, 3.12, 15.711], [1.181, 1.113, 20.128], [1.146, 8.28, 13.008], [7.939, 1.075, 20.237], [2.911, 1.177, 18.23], [4.586, 7.485, 23.758], [0.446, 0.292, 16.407], [6.314, 2.588, 19.707], [2.832, 10.253, 22.011], [3.279, 6.718, 17.864], [4.52, 1.138, 20.205], [4.582, 6.117, 22.285], [1.256, 10.468, 18.314], [4.566, 6.352, 20.126], [10.362, 7.167, 14.919], [3.79, 7.877, 16.597], [8.347, 3.707, 14.315], [9.806, 6.78, 11.709], [2.522, 9.32, 13.735], [6.964, 8.877, 16.075], [7.026, 3.495, 12.986], [6.418, 6.247, 16.337], [9.745, 4.907, 13.706], [10.022, 7.85, 17.676], [0.395, 6.444, 13.198], [3.064, 8.149, 15.032], [6.773, 9.343, 14.402], [9.778, 2.727, 17.357], [4.213, 2.381, 15.168], [5.485, 7.77, 16.063], [9.758, 0.582, 18.555], [2.551, 2.172, 14.623], [2.204, 2.443, 12.91], [3.141, 9.227, 17.663], [8.156, 10.304, 16.515], [9.422, 1.296, 16.154], [9.623, 2.209, 14.496]]}, "structure_after_r2SCAN": {"cell_angstrom": [10.5, 10.5, 29.0], "elements": "O O Si O Si O Si O O O O Si O Si O O Si O O O O O O Si O O O O Si O O O Si Si Si O O Si O O Si O Si O O Si Si O O Si O Si Si O Si Si O O O O O O O O O O O Si O O Si Si Hf O O Hf O Hf Hf O O O O O O Hf O Hf O O O O O Hf Hf O Hf Hf O O Hf Hf O O Hf Hf Hf O O Hf O Hf O O O O O O Hf Hf O O O Hf O Hf O O O O O O O O O O O O Hf O O O Hf Hf O O Al Ta O Ta Al O Al O O Ta O O O O O O Al O O O Ta O", "tags": "111000110001001010101111110011110111101001001100010100001011100110110101222222112212222211212222122111211211212111222212121211211121111121121121111111111111111111111111", "positions_angstrom": [[6.584, 3.175, 10.389], [3.3, 5.539, 10.079], [9.808, 7.723, 10.309], [10.055, 2.446, 8.967], [4.059, 4.326, 6.017], [10.076, 6.903, 7.808], [3.603, 5.478, 11.69], [8.693, 9.798, 12.629], [9.13, 8.247, 5.93], [6.52, 6.773, 7.772], [8.006, 0.011, 5.862], [7.177, 9.225, 12.758], [5.602, 4.932, 5.951], [1.937, 6.441, 5.709], [0.837, 7.303, 9.739], [5.473, 0.71, 6.599], [6.028, 6.969, 11.226], [7.048, 4.171, 8.004], [8.074, 7.278, 15.897], [9.766, 10.467, 7.715], [8.798, 0.686, 10.267], [5.684, 7.967, 9.978], [4.478, 0.572, 10.001], [3.276, 1.518, 9.472], [4.59, 4.22, 12.055], [10.218, 5.514, 16.677], [3.003, 5.303, 5.171], [2.064, 6.485, 7.334], [9.598, 10.426, 11.453], [7.653, 2.376, 15.447], [1.221, 4.389, 8.968], [7.045, 7.649, 12.286], [3.913, 1.186, 6.443], [9.699, 6.978, 16.183], [7.35, 4.403, 9.64], [3.902, 9.822, 12.25], [2.191, 5.656, 12.532], [9.46, 9.825, 6.225], [6.689, 5.667, 10.473], [7.665, 1.368, 8.056], [1.809, 9.397, 5.966], [8.319, 7.78, 9.572], [6.841, 5.403, 6.948], [6.835, 9.361, 7.975], [10.254, 9.216, 10.652], [10.42, 3.768, 9.75], [6.793, 7.977, 8.83], [0.389, 10.054, 5.441], [3.007, 0.001, 5.734], [4.982, 0.289, 11.514], [3.948, 2.685, 5.724], [2.869, 4.417, 8.981], [1.074, 7.456, 8.169], [0.328, 6.162, 5.404], [9.141, 1.09, 8.731], [9.542, 6.713, 6.282], [1.94, 1.286, 10.348], [3.537, 4.511, 7.497], [6.388, 10.043, 11.601], [5.204, 1.74, 12.19], [8.984, 4.573, 9.822], [3.166, 1.264, 7.889], [1.465, 8.93, 7.529], [0.417, 3.344, 11.228], [4.611, 6.725, 11.981], [2.218, 7.992, 5.204], [0.216, 0.847, 12.14], [5.817, 3.177, 11.834], [8.254, 5.712, 6.168], [3.557, 3.099, 9.636], [6.946, 0.243, 7.105], [1.263, 2.003, 11.68], [9.94, 8.685, 23.103], [2.936, 2.188, 21.534], [8.185, 4.592, 23.529], [8.188, 0.778, 22.014], [9.934, 2.19, 21.531], [4.687, 0.778, 22.017], [5.798, 3.269, 15.693], [8.172, 3.417, 19.33], [2.936, 7.435, 21.517], [1.188, 9.83, 23.535], [5.03, 5.097, 15.972], [8.191, 9.834, 23.535], [9.938, 4.908, 21.715], [6.438, 8.686, 23.107], [6.436, 10.162, 21.725], [1.19, 6.023, 21.997], [2.376, 0.305, 14.392], [6.413, 6.142, 17.882], [4.684, 9.833, 23.54], [4.681, 8.77, 19.586], [9.943, 7.436, 21.515], [2.938, 3.441, 23.115], [6.437, 3.444, 23.11], [8.186, 2.148, 23.486], [2.881, 2.52, 19.422], [9.936, 3.442, 23.113], [9.939, 10.162, 21.719], [7.418, 4.852, 15.176], [4.701, 10.314, 18.339], [6.545, 7.465, 19.366], [4.689, 2.146, 23.491], [4.652, 3.596, 19.748], [4.636, 4.969, 18.156], [1.188, 0.777, 22.013], [9.778, 2.306, 19.4], [0.927, 3.425, 19.102], [1.188, 7.387, 23.473], [9.969, 7.365, 19.424], [1.188, 4.586, 23.531], [1.011, 4.012, 17.075], [1.214, 6.335, 19.817], [2.93, 3.934, 17.847], [6.438, 4.909, 21.709], [8.191, 7.393, 23.468], [6.433, 2.188, 21.53], [2.94, 4.906, 21.717], [2.929, 7.586, 19.37], [8.188, 6.026, 21.995], [1.278, 8.81, 19.248], [4.689, 4.59, 23.531], [8.291, 6.29, 19.852], [2.938, 8.684, 23.105], [6.383, 0.931, 18.029], [8.019, 10.224, 18.352], [1.184, 2.143, 23.488], [6.465, 8.956, 17.705], [8.284, 8.708, 19.559], [5.854, 3.343, 17.626], [6.44, 7.439, 21.516], [1.642, 3.088, 15.527], [1.283, 1.02, 19.834], [1.23, 8.264, 12.774], [8.058, 0.986, 19.946], [3.018, 1.089, 17.947], [4.691, 7.392, 23.468], [0.571, 0.225, 16.116], [6.424, 2.484, 19.429], [2.938, 10.16, 21.721], [3.368, 6.62, 17.593], [4.624, 1.042, 19.915], [4.688, 6.025, 21.996], [1.365, 10.378, 18.027], [4.671, 6.261, 19.842], [10.491, 7.219, 14.762], [3.879, 7.77, 16.333], [8.473, 3.658, 14.135], [9.778, 6.775, 11.653], [2.638, 9.246, 13.529], [7.014, 8.828, 15.851], [7.081, 3.46, 12.867], [6.514, 6.175, 16.079], [9.862, 4.904, 13.605], [10.024, 7.955, 17.438], [0.473, 6.446, 13.07], [3.125, 8.01, 14.783], [6.69, 9.443, 14.242], [9.893, 2.698, 17.112], [4.327, 2.268, 14.996], [5.565, 7.679, 15.797], [9.867, 0.528, 18.24], [2.661, 2.102, 14.488], [2.296, 2.416, 12.795], [3.248, 9.14, 17.36], [8.279, 10.229, 16.244], [9.542, 1.231, 15.925], [9.743, 2.168, 14.274]]}, "run_times": ["melt and quench of 2 cells with the learned potential PET-MAD, 64 runs (168 atoms): 2,241 to 5,120 s each on 4 vCPUs (AMD EPYC, Intel Xeon).", "r²SCAN relaxation, 128 runs (168 atoms): 85 to 1,260 s each on 16 vCPUs (AMD EPYC, Intel Xeon).", "HSE06 single point, 3 runs (168 atoms): 426 to 1,190 s each on 16 vCPUs (AMD EPYC, Intel Xeon)."]}